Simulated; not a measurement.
{"series": "Guests in place of Co at 0.7 and 3.8 Å in CoSi₂(111)", "what_changes": "the guest", "about": "These values are gathered from the members' own records, and the series may have further members that aren't given here. A pair of members is compared in the methods that have both. The methods disagree on it if two put it in opposite orders, each by more than any stated margin, and it's otherwise too close to tell if one is within that margin. Signs are counted likewise. A percentage is null where the mean size is within the margin. Agreement between methods doesn't show that they're right.", "quantities": [{"quantity": "the formation energy at the inner site, in eV", "methods_and_checks": ["Plane-wave PAW DFT in VASP 6.6.1, with its usual datasets at 450 eV. rev-vdW-DF2 made the structures, from the proposals of the learned potential PET-MAD. RPBE, BEEF-vdW and r²SCAN+rVV10 are single points on those, with all lengths scaled to each one's own lattice. The face is an ideal one, in a small cell with no other defect, and energies are electronic unless they say otherwise. The outer site is that element's outermost, and the inner one the deepest that was calculated on the same sublattice, each with its depth under the face's outermost atoms. B, C, N, O, P, S, the halogens, Ga, As, In and Sb are counted from their hydrides less H2, H from H2, Mn from its free atom, and the rest from their solids. Our check against measurements, mostly quoted ones, had only lone atoms in pure metals, with no halogen and only two on a lattice site. It added the interstitials' zero-point energies. For the deepest H's energy against the enthalpy of solution in the bulk, in 14 cases (H), rev-vdW-DF2 was off by a mean 0.11 eV (24% of their mean size), and by 21% in the changes between them, which met our mark. The first figure is 42% in RPBE, 52% in BEEF-vdW and 23% in r²SCAN+rVV10. For the face's state against the deepest, beside the enthalpy of segregation, in 15 cases (C, S, Si and H), rev-vdW-DF2 was off by a mean 0.29 eV (23% of their mean size), and by 56% in the changes between them, which missed our mark. The first figure is 25% in RPBE, 25% in BEEF-vdW and 30% in r²SCAN+rVV10. Those on a lattice site were off by 0.70 eV (50%) and 0.75 eV (79%), against measurements that we had marked beforehand as weak."], "members": [{"member": "H", "note": "At 3.8 Å the guest lies 1.0 Å off the site, at the side of the vacancy, whose own cost these energies include.", "rev-vdW-DF2": 2.56, "RPBE": 2.65, "BEEF-vdW": 2.72, "r²SCAN+rVV10": 2.52}, {"member": "B", "rev-vdW-DF2": 0.6, "RPBE": 0.8, "r²SCAN+rVV10": 0.4}, {"member": "C", "rev-vdW-DF2": 4.2, "RPBE": 4.58, "BEEF-vdW": 4.34, "r²SCAN+rVV10": 4.3}, {"member": "O", "note": "At 0.7 Å the guest lies 1.7 Å off the site, beside or over the vacancy, rather than in it. At 3.8 Å the guest lies 1.1 Å off the site, beside or over the vacancy, rather than in it.", "rev-vdW-DF2": 1.95, "RPBE": 2.4, "BEEF-vdW": 2.13, "r²SCAN+rVV10": 1.95}, {"member": "F", "note": "At 3.8 Å the guest lies 1.1 Å off the site, beside or over the vacancy, rather than in it.", "rev-vdW-DF2": 2.6, "RPBE": 2.97, "BEEF-vdW": 2.78, "r²SCAN+rVV10": 2.51}, {"member": "Al", "note": "At 0.7 Å the guest lies 0.9 Å off the site, beside or over the vacancy, rather than in it.", "rev-vdW-DF2": 2.41, "RPBE": 2.32, "BEEF-vdW": 2.33, "r²SCAN+rVV10": 2.34}, {"member": "Si", "rev-vdW-DF2": 1.89, "RPBE": 1.76, "BEEF-vdW": 1.8, "r²SCAN+rVV10": 1.7}, {"member": "P", "rev-vdW-DF2": 1.27, "RPBE": 1.64, "BEEF-vdW": 1.42, "r²SCAN+rVV10": 1.2}, {"member": "S", "note": "At 0.7 Å the guest lies 1.9 Å off the site, beside or over the vacancy, rather than in it.", "rev-vdW-DF2": 1.86, "RPBE": 2.39, "BEEF-vdW": 2.19, "r²SCAN+rVV10": 1.88}, {"member": "Cl", "note": "The state at 0.7 Å isn't the lowest that was found. A structure with the guest over 2.4 Å from the site lies 2.14 eV lower, in rev-vdW-DF2 on the structures' mesh, and such structures weren't sought for themselves.", "rev-vdW-DF2": 3.69, "RPBE": 4.21, "BEEF-vdW": 4.06, "r²SCAN+rVV10": 3.81}, {"member": "Sc", "note": "At 0.7 Å the guest lies 0.8 Å off the site, beside or over the vacancy, rather than in it. At 3.8 Å the guest lies 0.8 Å off the site, beside or over the vacancy, rather than in it. The state at 0.7 Å isn't the lowest that was found. A structure with one of the film's atoms moved by over 1.5 Å lies 0.21 eV lower, in rev-vdW-DF2 on the structures' mesh, and such structures weren't sought for themselves. The state at 3.8 Å has one of the film's atoms 1.2 Å off its site, so its energy includes that rearrangement.", "rev-vdW-DF2": 1.86, "RPBE": 1.78, "BEEF-vdW": 1.74, "r²SCAN+rVV10": 1.82}, {"member": "Ti", "note": "The state at 3.8 Å isn't the lowest that was found. A structure with the guest over 2.4 Å from the site lies 0.20 eV lower, in rev-vdW-DF2 on the structures' mesh, and such structures weren't sought for themselves.", "rev-vdW-DF2": 1.67, "RPBE": 1.53, "BEEF-vdW": 1.54, "r²SCAN+rVV10": 1.51}, {"member": "Ni", "rev-vdW-DF2": 0.02, "RPBE": 0.02, "BEEF-vdW": 0.03}, {"member": "Cu", "rev-vdW-DF2": 1.39, "RPBE": 1.38, "BEEF-vdW": 1.45, "r²SCAN+rVV10": 1.17}, {"member": "Ga", "note": "At 0.7 Å the guest lies 1.1 Å off the site, beside or over the vacancy, rather than in it."}, {"member": "Ge", "note": "At 0.7 Å the guest lies 0.9 Å off the site, beside or over the vacancy, rather than in it.", "rev-vdW-DF2": 2.37, "RPBE": 2.32, "BEEF-vdW": 2.42, "r²SCAN+rVV10": 2.19}, {"member": "As", "note": "At 0.7 Å the guest lies 2.0 Å off the site, beside or over the vacancy, rather than in it.", "rev-vdW-DF2": 1.46, "RPBE": 1.83, "BEEF-vdW": 1.63, "r²SCAN+rVV10": 1.45}, {"member": "Br", "rev-vdW-DF2": 3.91, "RPBE": 4.41, "BEEF-vdW": 4.29, "r²SCAN+rVV10": 4.1}, {"member": "Zr", "note": "At 3.8 Å the guest lies 0.9 Å off the site, beside or over the vacancy, rather than in it. The state at 3.8 Å has one of the film's atoms 1.2 Å off its site, so its energy includes that rearrangement.", "rev-vdW-DF2": 1.86, "RPBE": 1.67, "BEEF-vdW": 1.7, "r²SCAN+rVV10": 1.74}, {"member": "Nb", "note": "At 3.8 Å the guest lies 0.9 Å off the site, beside or over the vacancy, rather than in it.", "rev-vdW-DF2": 2.09, "RPBE": 1.85, "BEEF-vdW": 1.9, "r²SCAN+rVV10": 1.87}, {"member": "Mo", "note": "The state at 3.8 Å has a whole plane of the film shifted sideways by 0.3 Å, so its energy may depend on the slab's size.", "rev-vdW-DF2": 2.3, "RPBE": 2.1, "BEEF-vdW": 2.11, "r²SCAN+rVV10": 2.28}, {"member": "Ru", "note": "The state at 3.8 Å has a whole plane of the film shifted sideways by 0.3 Å, so its energy may depend on the slab's size."}, {"member": "Rh", "rev-vdW-DF2": 0.05, "RPBE": -0.05, "BEEF-vdW": 0.05}, {"member": "Pd"}, {"member": "Ag", "note": "At 0.7 Å the guest lies 1.9 Å off the site, beside or over the vacancy, rather than in it.", "rev-vdW-DF2": 2.84, "RPBE": 2.85, "BEEF-vdW": 3.09, "r²SCAN+rVV10": 2.81}, {"member": "In", "note": "At 0.7 Å the guest lies 2.1 Å off the site, beside or over the vacancy, rather than in it. The state at 3.8 Å isn't the lowest that was found. A structure with one of the film's atoms moved by over 1.5 Å lies 0.75 eV lower, in rev-vdW-DF2 on the structures' mesh, and such structures weren't sought for themselves.", "rev-vdW-DF2": 1.92, "RPBE": 2.29, "BEEF-vdW": 2.14, "r²SCAN+rVV10": 1.93}, {"member": "Sn", "note": "At 0.7 Å the guest lies 2.3 Å off the site, beside or over the vacancy, rather than in it. The state at 3.8 Å isn't the lowest that was found. A structure with one of the film's atoms moved by over 1.5 Å lies 0.61 eV lower, in rev-vdW-DF2 on the structures' mesh, and such structures weren't sought for themselves.", "rev-vdW-DF2": 3.82, "RPBE": 3.8, "BEEF-vdW": 3.92, "r²SCAN+rVV10": 3.9}, {"member": "Sb", "note": "At 0.7 Å the guest lies 2.3 Å off the site, beside or over the vacancy, rather than in it. The state at 3.8 Å isn't the lowest that was found. A structure with one of the film's atoms moved by over 1.5 Å lies 0.30 eV lower, in rev-vdW-DF2 on the structures' mesh, and such structures weren't sought for themselves.", "rev-vdW-DF2": 2.25, "RPBE": 2.57, "BEEF-vdW": 2.39, "r²SCAN+rVV10": 2.37}, {"member": "I", "rev-vdW-DF2": 4.54, "RPBE": 5.02, "BEEF-vdW": 4.87, "r²SCAN+rVV10": 4.86}, {"member": "Hf", "note": "At 3.8 Å the guest lies 0.8 Å off the site, beside or over the vacancy, rather than in it. The state at 3.8 Å has one of the film's atoms 1.2 Å off its site, so its energy includes that rearrangement.", "rev-vdW-DF2": 2.04, "RPBE": 1.86, "BEEF-vdW": 1.88, "r²SCAN+rVV10": 1.89}, {"member": "Ta", "note": "At 3.8 Å the guest lies 0.8 Å off the site, beside or over the vacancy, rather than in it.", "rev-vdW-DF2": 2.4, "RPBE": 2.15, "BEEF-vdW": 2.2, "r²SCAN+rVV10": 2.18}, {"member": "W", "note": "At 3.8 Å the guest lies 1.0 Å off the site, beside or over the vacancy, rather than in it.", "rev-vdW-DF2": 2.64, "RPBE": 2.41, "BEEF-vdW": 2.47, "r²SCAN+rVV10": 2.46}, {"member": "Ir", "RPBE": 0.0}]}, {"quantity": "the energy at the outer site over that at the inner, in eV", "methods_and_checks": ["Plane-wave PAW DFT in VASP 6.6.1, with its usual datasets at 450 eV. rev-vdW-DF2 made the structures, from the proposals of the learned potential PET-MAD. RPBE, BEEF-vdW and r²SCAN+rVV10 are single points on those, with all lengths scaled to each one's own lattice. The face is an ideal one, in a small cell with no other defect, and energies are electronic unless they say otherwise. The outer site is that element's outermost, and the inner one the deepest that was calculated on the same sublattice, each with its depth under the face's outermost atoms. B, C, N, O, P, S, the halogens, Ga, As, In and Sb are counted from their hydrides less H2, H from H2, Mn from its free atom, and the rest from their solids. Our check against measurements, mostly quoted ones, had only lone atoms in pure metals, with no halogen and only two on a lattice site. It added the interstitials' zero-point energies. For the deepest H's energy against the enthalpy of solution in the bulk, in 14 cases (H), rev-vdW-DF2 was off by a mean 0.11 eV (24% of their mean size), and by 21% in the changes between them, which met our mark. The first figure is 42% in RPBE, 52% in BEEF-vdW and 23% in r²SCAN+rVV10. For the face's state against the deepest, beside the enthalpy of segregation, in 15 cases (C, S, Si and H), rev-vdW-DF2 was off by a mean 0.29 eV (23% of their mean size), and by 56% in the changes between them, which missed our mark. The first figure is 25% in RPBE, 25% in BEEF-vdW and 30% in r²SCAN+rVV10. Those on a lattice site were off by 0.70 eV (50%) and 0.75 eV (79%), against measurements that we had marked beforehand as weak."], "members": [{"member": "B", "rev-vdW-DF2": -0.27, "RPBE": -0.26, "BEEF-vdW": -0.29, "r²SCAN+rVV10": -0.3}, {"member": "C", "rev-vdW-DF2": -0.28, "RPBE": -0.27, "BEEF-vdW": -0.34, "r²SCAN+rVV10": -0.33}, {"member": "O", "note": "At 0.7 Å the guest lies 1.7 Å off the site, beside or over the vacancy, rather than in it. At 3.8 Å the guest lies 1.1 Å off the site, beside or over the vacancy, rather than in it.", "rev-vdW-DF2": -0.75, "RPBE": -0.85, "BEEF-vdW": -0.91, "r²SCAN+rVV10": -0.77}, {"member": "Al", "note": "At 0.7 Å the guest lies 0.9 Å off the site, beside or over the vacancy, rather than in it.", "rev-vdW-DF2": -1.32, "RPBE": -1.19, "BEEF-vdW": -1.21, "r²SCAN+rVV10": -1.37}, {"member": "Si", "rev-vdW-DF2": -0.9, "r²SCAN+rVV10": -0.92}, {"member": "P", "rev-vdW-DF2": -0.77, "RPBE": -0.71, "BEEF-vdW": -0.74, "r²SCAN+rVV10": -0.76}, {"member": "S", "note": "At 0.7 Å the guest lies 1.9 Å off the site, beside or over the vacancy, rather than in it.", "rev-vdW-DF2": -1.42, "RPBE": -1.45, "BEEF-vdW": -1.61, "r²SCAN+rVV10": -1.48}, {"member": "Cl", "note": "The state at 0.7 Å isn't the lowest that was found. A structure with the guest over 2.4 Å from the site lies 2.14 eV lower, in rev-vdW-DF2 on the structures' mesh, and such structures weren't sought for themselves.", "rev-vdW-DF2": -0.88, "RPBE": -0.88, "BEEF-vdW": -1.04, "r²SCAN+rVV10": -0.83}, {"member": "Sc", "note": "At 0.7 Å the guest lies 0.8 Å off the site, beside or over the vacancy, rather than in it. At 3.8 Å the guest lies 0.8 Å off the site, beside or over the vacancy, rather than in it. The state at 0.7 Å isn't the lowest that was found. A structure with one of the film's atoms moved by over 1.5 Å lies 0.21 eV lower, in rev-vdW-DF2 on the structures' mesh, and such structures weren't sought for themselves. The state at 3.8 Å has one of the film's atoms 1.2 Å off its site, so its energy includes that rearrangement.", "rev-vdW-DF2": -1.24, "RPBE": -1.12, "BEEF-vdW": -1.21, "r²SCAN+rVV10": -1.23}, {"member": "Ti", "note": "The state at 3.8 Å isn't the lowest that was found. A structure with the guest over 2.4 Å from the site lies 0.20 eV lower, in rev-vdW-DF2 on the structures' mesh, and such structures weren't sought for themselves.", "rev-vdW-DF2": -0.76, "BEEF-vdW": -0.73, "r²SCAN+rVV10": -0.65}, {"member": "Ni", "rev-vdW-DF2": -0.14, "RPBE": -0.13, "BEEF-vdW": -0.15, "r²SCAN+rVV10": -0.13}, {"member": "Cu", "rev-vdW-DF2": -0.48, "RPBE": -0.46, "BEEF-vdW": -0.5, "r²SCAN+rVV10": -0.47}, {"member": "Ga", "note": "At 0.7 Å the guest lies 1.1 Å off the site, beside or over the vacancy, rather than in it.", "rev-vdW-DF2": -1.31, "RPBE": -1.28, "BEEF-vdW": -1.35, "r²SCAN+rVV10": -1.27}, {"member": "Ge", "note": "At 0.7 Å the guest lies 0.9 Å off the site, beside or over the vacancy, rather than in it.", "rev-vdW-DF2": -1.25, "RPBE": -1.18, "BEEF-vdW": -1.24, "r²SCAN+rVV10": -1.23}, {"member": "As", "note": "At 0.7 Å the guest lies 2.0 Å off the site, beside or over the vacancy, rather than in it.", "rev-vdW-DF2": -1.27, "RPBE": -1.23, "BEEF-vdW": -1.39, "r²SCAN+rVV10": -1.25}, {"member": "Zr", "note": "At 3.8 Å the guest lies 0.9 Å off the site, beside or over the vacancy, rather than in it. The state at 3.8 Å has one of the film's atoms 1.2 Å off its site, so its energy includes that rearrangement.", "rev-vdW-DF2": -1.09, "RPBE": -0.96, "BEEF-vdW": -1.05, "r²SCAN+rVV10": -1.05}, {"member": "Nb", "note": "At 3.8 Å the guest lies 0.9 Å off the site, beside or over the vacancy, rather than in it.", "rev-vdW-DF2": -0.75, "RPBE": -0.62, "BEEF-vdW": -0.71}, {"member": "Mo", "note": "The state at 3.8 Å has a whole plane of the film shifted sideways by 0.3 Å, so its energy may depend on the slab's size.", "rev-vdW-DF2": -0.71, "RPBE": -0.62, "r²SCAN+rVV10": -0.76}, {"member": "Ru", "note": "The state at 3.8 Å has a whole plane of the film shifted sideways by 0.3 Å, so its energy may depend on the slab's size.", "rev-vdW-DF2": -0.37, "RPBE": -0.3, "BEEF-vdW": -0.33, "r²SCAN+rVV10": -0.38}, {"member": "Rh", "rev-vdW-DF2": -0.37, "RPBE": -0.33, "BEEF-vdW": -0.38, "r²SCAN+rVV10": -0.4}, {"member": "Pd", "rev-vdW-DF2": -0.6, "RPBE": -0.56, "BEEF-vdW": -0.62, "r²SCAN+rVV10": -0.62}, {"member": "Ag", "note": "At 0.7 Å the guest lies 1.9 Å off the site, beside or over the vacancy, rather than in it.", "RPBE": -1.31, "BEEF-vdW": -1.48, "r²SCAN+rVV10": -1.1}, {"member": "In", "note": "At 0.7 Å the guest lies 2.1 Å off the site, beside or over the vacancy, rather than in it. The state at 3.8 Å isn't the lowest that was found. A structure with one of the film's atoms moved by over 1.5 Å lies 0.75 eV lower, in rev-vdW-DF2 on the structures' mesh, and such structures weren't sought for themselves.", "rev-vdW-DF2": -2.71, "RPBE": -2.7, "BEEF-vdW": -2.89, "r²SCAN+rVV10": -2.77}, {"member": "Sn", "note": "At 0.7 Å the guest lies 2.3 Å off the site, beside or over the vacancy, rather than in it. The state at 3.8 Å isn't the lowest that was found. A structure with one of the film's atoms moved by over 1.5 Å lies 0.61 eV lower, in rev-vdW-DF2 on the structures' mesh, and such structures weren't sought for themselves.", "rev-vdW-DF2": -2.59, "RPBE": -2.52, "BEEF-vdW": -2.76, "r²SCAN+rVV10": -2.67}, {"member": "Sb", "note": "At 0.7 Å the guest lies 2.3 Å off the site, beside or over the vacancy, rather than in it. The state at 3.8 Å isn't the lowest that was found. A structure with one of the film's atoms moved by over 1.5 Å lies 0.30 eV lower, in rev-vdW-DF2 on the structures' mesh, and such structures weren't sought for themselves.", "rev-vdW-DF2": -2.66, "RPBE": -2.55, "BEEF-vdW": -2.75, "r²SCAN+rVV10": -2.87}, {"member": "Hf", "note": "At 3.8 Å the guest lies 0.8 Å off the site, beside or over the vacancy, rather than in it. The state at 3.8 Å has one of the film's atoms 1.2 Å off its site, so its energy includes that rearrangement.", "rev-vdW-DF2": -1.0, "RPBE": -0.88, "BEEF-vdW": -0.96, "r²SCAN+rVV10": -0.92}, {"member": "Ta", "note": "At 3.8 Å the guest lies 0.8 Å off the site, beside or over the vacancy, rather than in it.", "rev-vdW-DF2": -0.78, "BEEF-vdW": -0.74, "r²SCAN+rVV10": -0.65}, {"member": "W", "note": "At 3.8 Å the guest lies 1.0 Å off the site, beside or over the vacancy, rather than in it.", "rev-vdW-DF2": -0.57, "RPBE": -0.46, "BEEF-vdW": -0.54, "r²SCAN+rVV10": -0.43}, {"member": "Ir", "rev-vdW-DF2": -0.39, "RPBE": -0.34, "BEEF-vdW": -0.37, "r²SCAN+rVV10": -0.43}]}]}